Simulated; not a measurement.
{"step": "CH2CH(CH2)O* → CH2CHO* + CH2*", "face": "Mo(110)", "about": "Part of a network of reactions for the thermal atomic layer deposition of Mo on itself. The slab was cut from the crystal at rev-vdW-DF2's lattice (a = 3.149 Å), and is 6.7 Å thick, with its lowest 50% of atoms held. In rev-vdW-DF2's tests of this slab with Cl, CO and an adatom, a finer k-mesh than the energies' moved an energy of adsorption by up to 0.03 eV (1.5%), a wider cell (where the site was the same) by 0.02 eV (0.8%), and more held layers by 0.02 eV (0.9%), where the percentages are of those energies' mean size. ", "method": "Plane-wave PAW DFT in our DFT code. rev-vdW-DF2 made the structures and vibrations, from starts that learned potentials proposed, and r²SCAN+rVV10, optB88-vdW and RPBE are single points on those structures. optB88-vdW is close kin to rev-vdW-DF2, so their agreement shows little, and RPBE has no dispersion, so it binds large fragments too weakly. A star marks what is adsorbed. Each fragment is alone in its cell on a clean face, where a film that grows is crowded and rough. Energies are electronic, with no zero-point energy unless they say so. The slab is Mo64, with its lowest 32 atoms held, in a cell of 1.12 nm² by 22.5 Å, with a dipole correction. Its k-mesh is 2×2 shifted for structures and 3×3 for energies, which are extrapolated from a Gaussian smearing of 0.2 eV. Each energy had a search for lower electronic states. rev-vdW-DF2's also tested for a magnet, and the other methods have spin only where it found one. Wavenumbers are with the slab held still, so by the reduced mass the stretch of a bond to one of its atoms is too low, by up to about half where that atom is much the lighter. Reactants and products are each at their lowest found, and apart, from runs that aren't among those timed here. Atoms count as bonded within 1.22 times the sum of their covalent radii plus 0.1 Å, and hollows of different stacking aren't told apart.", "search": "The learned potential PET-MAD began 18 scans and 40 guesses with the bonds half made, and refined the lowest, which it also tried at 24 other places. Another learned potential climbed from 32 copies of the lowest tops. DFT tried 4 of the lowest paths, and a lower one may exist. Moves between sites and conformers are taken to be faster than the step. One calculator jumped between all these structures, which is the likely cause of any warning on its trajectory's energy.", "known_errors": ["Against 15 barriers of small molecules on Ru, Rh, Ir and NiAl, derived from measurements (three are those of functionals that match molecular beams, one of them RPBE), the mean absolute error was 0.41 eV (46% of the mean size) in rev-vdW-DF2, 0.50 (55%) in r²SCAN+rVV10, 0.35 (39%) in optB88-vdW and 0.16 (18%) in RPBE. On average rev-vdW-DF2 put the 7 from the gas 0.56 eV (77%) too low, the 5 splittings on the surface 0.29 eV (31%) too low and the 3 recombinations 0.28 eV (22%) too high. In rev-vdW-DF2, 29 differences between them of over 0.2 eV (0.87 on average) were 58% off, and 86% had the right sign. So rev-vdW-DF2 missed our pass mark (0.2 eV and 25%, with differences under 50% off and 85% right in sign). RPBE met it. Trends between faces are barely tested. No measured case had a halogen, a precursor or a large ligand, or was on Mo or a silicide.", "A random 162 steps were searched again on PET-MAD alone, about three times as hard and from another seed. In rev-vdW-DF2 its top was over 0.1 eV lower (about 14% of a typical barrier) in 24, and that much higher in 11. Only 10 of the lower ones were converged saddles that lead to the products, and those were at most 0.5 eV lower.", "As a test of the program alone, VASP made r²SCAN+rVV10 single points on the same structures for 1099 steps of smaller fragments without spin. Its barriers differed from our DFT code's by a mean 0.004 eV (0.6% of their mean size), and by at most 0.03."], "outcome": "The top is a saddle that was converged on DFT's forces, with a negative curvature along its mode. DFT relaxations from its two sides gave the structures before and after it. Those could stop at 0.05 eV/Å, so either may be a shelf and no true minimum.", "top_above_the_reactants_eV": {"rev-vdW-DF2": 0.45, "r²SCAN+rVV10": 0.46, "optB88-vdW": 0.5, "RPBE": 0.47, "range": "0.05 eV, 11% of their mean size (0.05 eV without RPBE)"}, "reaction_energy_eV": {"rev-vdW-DF2": -0.36, "r²SCAN+rVV10": -0.39, "optB88-vdW": -0.33, "RPBE": -0.45, "range": "0.12 eV, 31% of their mean size (0.06 eV without RPBE)", "signs": "agree"}, "rates": {"about": "By transition-state theory, at kT/h over the highest in free energy of the top and the two sides, with no tunnelling, diffusion or count of equivalent paths. Where two fragments meet, a constant is per site, and is to be multiplied by both coverages. The adsorbate's atoms vibrate harmonically on a rigid slab, with imaginary modes and those under 50 cm⁻¹ raised to that, which understates the entropy of what is loosely bound.", "°C": [200, 300, 400], "forward": {"rev-vdW-DF2_zero_point_change_to_the_top_eV": -0.08, "rev-vdW-DF2_prefactor_over_the_top_at_300_°C_per_s": "8.6e+12", "log10_rate_constant_per_s": {"rev-vdW-DF2": [8.9, 9.7, 10.2], "r²SCAN+rVV10": [8.8, 9.6, 10.1], "optB88-vdW": [8.4, 9.3, 9.9], "RPBE": [8.8, 9.5, 10.1], "range": [0.5, 0.4, 0.3], "range_without_RPBE": [0.5, 0.4, 0.3]}}, "backward": {"rev-vdW-DF2_zero_point_change_to_the_top_eV": 0.06, "rev-vdW-DF2_prefactor_over_the_top_at_300_°C_per_s": "9.3e+11", "log10_rate_constant_per_s": {"rev-vdW-DF2": [2.7, 4.3, 5.4], "r²SCAN+rVV10": [2.4, 4.0, 5.2], "optB88-vdW": [2.6, 4.2, 5.3], "RPBE": [1.6, 3.4, 4.6], "range": [1.1, 0.9, 0.8], "range_without_RPBE": [0.3, 0.3, 0.2]}}}, "in_rev-vdW-DF2": {"apart": {"CH2CH(CH2)O*": "C to 2 Mo (×2); C to 1 Mo; O to 3 Mo", "CH2*": "C to 3 Mo; H to 1 Mo", "CH2CHO*": "C to 2 Mo (×2); H to 1 Mo; O to 2 Mo"}, "along_the_path": {"before": {"eV_against_the_top_on_the_structures_mesh": -0.44, "parting_C4–C6_Å": 1.54, "bonded": "C to 2 Mo (×2); C to 1 Mo; O to 3 Mo"}, "top": {"eV_against_the_top_on_the_structures_mesh": 0.0, "parting_C4–C6_Å": 2.01, "bonded": "C to 2 Mo; C to 1 Mo; C to 3 Mo; H to 1 Mo; O to 3 Mo"}, "after": {"eV_against_the_top_on_the_structures_mesh": -0.51, "parting_C4–C6_Å": 3.11, "bonded": "C to 2 Mo; C to 1 Mo; C to 4 Mo; H to 1 Mo; O to 2 Mo"}}, "at_the_top": {"bonds_to_the_slab_Å": {"C1–Mo(s)": [2.32, 2.42], "C4–Mo(s)": [2.24], "C6–Mo(s)": [2.2, 2.3, 2.34], "H8–Mo(s)": [2.08], "O9–Mo(s)": [2.17, 2.31, 2.31]}, "own_bonds_Å": {"C1–H2": 1.12, "C1–H3": 1.1, "C1–C4": 1.48, "C4–H5": 1.1, "C6–H7": 1.11, "C6–H8": 1.14, "C4–O9": 1.4}, "bader_charge_e": -1.53, "bader_charges_e": {"C1": -0.36, "H2": 0.03, "H3": 0.03, "C4": 0.41, "H5": 0.08, "C6": -0.64, "H7": 0.05, "H8": -0.01, "O9": -1.12}, "work_function_eV": {"clean": 4.84, "with_it": 4.16}, "d_band_centre_of_the_bonded_atoms_when_clean_eV": -0.21, "largest_move_of_a_slab_atom_Å": 0.12, "wavenumbers_cm-1": "384i 149 212 245 312 345 357 452 467 504 548 663 776 814 896 926 1014 1048 1086 1230 1328 1334 2527 2773 2906 3004 3014", "structure_Å": "C1 0.00 0.00 2.03; H2 0.80 -0.75 2.24; H3 0.14 0.91 2.63; C4 -1.35 -0.57 2.25; H5 -1.81 -0.58 3.25; C6 -2.66 0.82 1.62; H7 -2.45 1.58 2.39; H8 -3.57 0.26 2.02; O9 -1.59 -1.75 1.53; Mo(s) 1.41 -0.08 0.06; Mo(s) -1.28 0.02 0.09; Mo(s) -4.13 0.06 0.02; Mo(s) -2.28 2.52 0.05; Mo(s) -3.20 -2.54 0.07; Mo(s) -0.35 -2.67 0.01"}}, "run_times": ["a search for a fragment's poses with the learned potential PET-MAD (73 atoms): 366 s on 16 vCPUs (AMD EPYC).", "a search for a step's saddles with the learned potential PET-MAD (73 atoms): 395 s on 16 vCPUs (AMD EPYC).", "rev-vdW-DF2 search for a saddle and its ends in our DFT code, with the learned potential PET-MAD choosing the steps, 2 runs (73 atoms): 549 to 913 s each on 16 vCPUs (AMD EPYC).", "rev-vdW-DF2 relaxation of a slab in our DFT code (64 atoms): 29 s on 16 vCPUs (AMD EPYC).", "rev-vdW-DF2 single point on a slab in our DFT code, with a search for lower electronic states, 3 runs (64 to 73 atoms): 19 to 378 s each on 16 vCPUs (AMD EPYC).", "r²SCAN+rVV10 single point on a slab in our DFT code, with a search for lower electronic states, 2 runs (64 to 73 atoms): 123 to 244 s each on 16 vCPUs (AMD EPYC).", "optB88-vdW single point on a slab in our DFT code, with a search for lower electronic states, 2 runs (64 to 73 atoms): 37 to 93 s each on 16 vCPUs (AMD EPYC).", "RPBE single point on a slab in our DFT code, with a search for lower electronic states, 2 runs (64 to 73 atoms): 32 to 55 s each on 16 vCPUs (AMD EPYC).", "searches for saddles and their ends with a learned potential, and not DFT (73 atoms): 12 s on one shared H100.", "rev-vdW-DF2 force constants of an adsorbate by finite differences in our DFT code, 2 runs (73 atoms): 560 to 605 s each on 16 vCPUs (AMD EPYC, Intel Xeon)."]}